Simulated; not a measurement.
{"formula": "Ba2LaTaO6", "space_group": "P2_1/c", "property": "point defect", "of": {"defect": "Ba on La's site"}, "method": {"name": "r²SCAN supercell at one k-point, searched from several starting structures in PBEsol, relaxed in VASP, given its energies by single points in our DFT code, corrected for its size, and set against HSE06's band edges", "program": "VASP 6.6.1 for the supercells' structures, with our DFT code for their energies, our DFT code for the band edges and the permittivity, and pydefect 0.10.1 for the correction", "known_error": "This sort of defect wasn't checked systematically, but donors' levels deeper than 0.1 eV were 0.4 eV from measured ones on average, and anion vacancies' 0.6 eV, and localised holes were up to 0.8 eV too deep; formation energies were 0.5 eV off for Schottky and Frenkel pairs, nearly all in halides, and a like calculation of neutral oxygen vacancies was 0.8 eV off. All those tests but the oxygen vacancies' had VASP's energies for the supercells, and not our DFT code's. The cells weren't relaxed again in our DFT code, which would usually change the energies only slightly. A capture's relaxation and emission peak are more sensitive to that."}, "notes": ["Charges from +3 to −1 were calculated, in a supercell of 80 atoms whose images lie 12.2 Å apart. There, at one mean-value k-point, away from Γ, VASP relaxed 15 defect structures with PBEsol, and then, with r²SCAN, the best at each charge that the defect held. A relaxation stops, often at its first step in the second functional, once it is predicted to gain under 4 meV more in the first or 8 meV in the second, and that gain is counted. One that runs out of steps may have up to 50 meV left. The size correction (after Kumagai and Oba) uses a static permittivity of 31 to 47 by axis.", "The remaining notes are on the crystal's structure and ground state.", "In a wide-gap oxide of Ti, V, Nb, Ta, Mo or W, the gap in r²SCAN is typically 0 to 15% below the measured edge of absorption, by our tests."], "caution": "Some of these results are doubtful; see the notes after them.", "values": {"host_band_gap_eV": 5.09, "stable_charges": [1, 0, -1], "further_charges_may_be_stable": true, "transition_levels": [{"charges": "+1/0", "above_valence_band_eV": null, "below_conduction_band_eV": null}, {"charges": "0/-1", "above_valence_band_eV": 1.08, "below_conduction_band_eV": 4.02, "kind": "hole localised at the defect"}], "formation_energy_with_fermi_level_at_valence_band_top_eV": {"+1": null, "0": 1.21, "-1": 2.29}, "formation_energy_with_fermi_level_in_mid_gap_eV": -0.26, "growth_for_these_energies": {"favours_the_defect": "most", "chemical_potentials_from_elements_at_0_K_eV": {"Ba": -4.42, "La": -7.87}, "in_equilibrium_with": ["O₂ gas at 1000 K and 1 bar", "solid Ba₄Ta₂O₉ from the Materials Project", "solid BaO from the Materials Project"]}, "opposite_growth": {"chemical_potentials_from_elements_at_0_K_eV": {"Ba": -1.04, "La": -1.71}, "in_equilibrium_with": ["elemental Ta", "solid La₂O₃ from the Materials Project", "solid La₃TaO₇ from the Materials Project"], "adds_to_formation_energy_eV": 2.77}, "unpaired_electrons": {"+1": null, "0": 1, "-1": 0}, "capture_of_a_carrier": {"charge_before": 0, "captures": "electron", "zero_phonon_line_eV": 4.02, "relaxation_energy_eV": 1.44, "mean_phonon_energy_meV": 51, "huang_rhys_factor": null, "classical_barrier_to_nonradiative_capture_eV": 1.15, "emission_peak_if_radiative_eV": 2.58, "emission_width_at_300_K_eV": 0.73}}, "structure": {"cell": {"a": 6.165, "b": 6.097, "c": 10.537, "beta": 125.15}, "sites": [["Ba", "4e", 0.2585, 0.0067, 0.752], ["La", "2a", 0, 0, 0], ["Ta", "2d", 0.5, 0, 0.5], ["O", "4e", 0.2029, 0.0045, 0.2737], ["O", "4e", 0.3053, 0.7222, 0.0387], ["O", "4e", 0.3227, 0.2395, 0.5391]], "relaxed_in": "r²SCAN", "starting_structure": "a calculated one from the Materials Project"}, "ground_state": {"method": "r²SCAN", "program": "our DFT code", "energy_above_hull_meV_per_atom": 0, "magnetic_order": "none"}, "notes_on_the_results": {"notes": ["Aligned by the mean electrostatic potential, HSE06's valence-band top lies 0.72 eV below r²SCAN's, and its conduction-band bottom 0.23 eV above r²SCAN's, whose gap is 4.15 eV with the supercell's settings. These values leave out spin–orbit coupling, which narrows the ground state's gap by 0.02 eV. Unless it is said below, a deep level stays put while those edges move, so its depth changes by that edge's shift.", "The formation energies and levels are from single points in our DFT code with r²SCAN, at the same k-point, on the structures that VASP relaxed: the perfect cell's and the defect's at charges of +2, +1, 0 and −1, and also as the trapped hole distorts it. The elements' energies are our DFT code's too, as the chemical potentials are. The structures, the spins, the orbitals that decide which states count and the relaxation that follows a capture are VASP's. So are r²SCAN's own gap and band edges above, and the energy by which the perfect crystal traps a carrier, which therefore compares only roughly with the energies here.", "At the level (0/−1) the hole is localised on a pair of O that were 2.74 Å apart. Its energy is taken from the orbital that it empties, in the distorted cell with that orbital filled, since r²SCAN would spread it out, and moves with the valence-band top from r²SCAN to HSE06.", "At a charge of −1, it has 6 O at 2.53 Å, where La had 6 O at 2.39 Å. At a charge of +1, it has 6 O at 2.51 to 2.62 Å, where La had 6 O at 2.39 Å, and lies 0.3 Å off the site, and one O atom has moved 1.2 Å off its site, and two O have formed a bond of 1.50 Å. At a charge of 0 the defect has the localised hole. It is shared by two O, which close from 2.74 to 2.29 Å and hold 45% and 41% of its orbital.", "At a charge of 0 the defect can capture an electron from the conduction-band bottom, which frees 4.02 eV. The atoms then move, by 6.8 amu^½ Å in mass-weighted distance, and give 1.44 eV to phonons, so the emission peaks at 2.58 eV. Of that relaxation, 0.35 eV is the correction for the cell's size, mostly for the ions' polarisation beyond it. The motion and its forces are only those within the cell. By the forces that set off that motion, the phonons' mean energy is 51 meV, and so the Huang–Rhys factor is 28. That makes the band 0.64 eV wide at half its height in the cold, and 0.73 eV at 300 K. The two states' parabolas cross 1.2 eV up, which is the classical barrier to capture without light. Any error in HSE06's gap passes into these energies. Stiff modes rule the phonons' mean energy, and far softer ones the atoms' motion, so that Huang–Rhys factor can't be trusted. In our tests in GaN, this method's emission peaks were 0.15 to 0.9 eV too low.", "A state at a charge of +2 isn't counted, since this method can't put a further, loosely held hole on the same footing as the trapped first one.", "By this method a hole also traps itself in the perfect crystal, by 0.67 eV, so no more than the rest of its depth binds it to the defect.", "O₂ is taken as no richer than at 1000 K and 1 bar, and all else is at 0 K. With the Fermi level less than 2.81 eV below the conduction-band bottom its energy is below zero, so it would form until it had pushed the Fermi level back.", "The charge 0 is stable by only 0.09 eV, which is within this method's error, so it may not be stable at all. This Ba has no valence electron left to give once the defect's charge is −1, so at +1 the further holes are on the host's atoms. Only the nearest neighbours are listed, so longer bonds may be left out. In such a compound of Ta, HSE06's gap may be too wide as well as too narrow, and the levels' depths err with it. The edges' error also passes into the formation energies of charged states, and of those with a shallow or localised carrier.", "With two or more holes, this defect may have a lower structure than the search found, since two O atoms can then bond, and not every pair was tried. So the values that this is likeliest to change aren't given, and the others are for the structures that were found."]}, "run_times": {"this_property": ["Our DFT code, r²SCAN single point (20 atoms, 36 k-points): 9 s on 4 vCPUs (AMD EPYC).", "Our DFT code, r²SCAN single point (20 atoms, 108 k-points): 12 s on 16 vCPUs (AMD EPYC).", "Our DFT code, HSE06 single point with band energies (20 atoms, 18 k-points, bands at 4 k-points): 1.7 min on 16 vCPUs (AMD EPYC).", "Our DFT code, r²SCAN single point with band energies (20 atoms, 75 k-points, bands at 4 k-points): 13 s on 4 vCPUs (AMD EPYC).", "Our DFT code, r²SCAN DFPT Γ-point phonons, permittivity and Born charges with their ground state (20 atoms, 36 k-points, further k-points of its own for the field's response): 80 s on 16 vCPUs (AMD EPYC).", "pydefect, finite-size charge corrections, 19 runs: 2 to 5 s each on 4 vCPUs, summing to 49 s.", "Our DFT code, r²SCAN single point, 6 runs (80 atoms, 1 k-point): from 20 s to 77 s (spin-polarised) on 4 vCPUs (Intel Xeon), summing to 4.0 min.", "Our DFT code, r²SCAN single point with band energies (20 atoms, 75 k-points, bands at 14 k-points): 28 s on 4 vCPUs (Intel Xeon).", "Its runs, timed or not, include those on the perfect crystal, and any on an element, but not those behind its hull of competing phases."]}}